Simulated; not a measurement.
{"formula": "AgAlSeS", "space_group": "Cc", "property": "dielectric response", "method": {"name": "r²SCAN perturbation theory, at 0 K", "program": "dft"}, "notes": ["The indices and the reflectance, at normal incidence, hold well below the gap and above the vibrations, and the polarisability is by Clausius and Mossotti's relation. A single permittivity is a mean over directions, and the single index and the reflectance follow from the mean electronic permittivity. The principal indices are listed lowest first, and the birefringence is their spread.", "Tensors have x along a and y in the plane of a and b, and a Born tensor is that of the atom at its site's listed position, with a row for each direction of the field.", "The listed frequencies are harmonic, at Γ and transverse, with each degenerate set given once. Stability away from Γ wasn't calculated.", "The static permittivity is for a cell that keeps its shape, so it leaves out any part from a piezoelectric strain.", "The remaining notes are on the crystal's structure and ground state.", "r²SCAN puts Cu's and Ag's filled d levels too high, so such a compound's gap is typically 0.6 to 1.1 eV too narrow, and can close."], "caution": "Some of these results are doubtful; see the notes after them.", "structure": {"cell": {"a": 8.291, "b": 8.303, "c": 6.677, "beta": 127.36}, "sites": [["Ag", "4a", 0, 0.1414, 0], ["Al", "4a", 0.016, 0.3799, 0.5011], ["Se", "4a", 0.1545, 0.1399, 0.747], ["S", "4a", 0.1173, 0.4013, 0.2543]], "relaxed_in": "r²SCAN", "starting_structure": "a calculated one, made by putting other elements into a structure from the Materials Project or the Crystallography Open Database and relaxing it with the learned potential PET-OMat"}, "values": {"static_permittivity": 8.1, "electronic_permittivity": 5.68, "ionic_permittivity": 2.42, "refractive_index": 2.38, "principal_refractive_indices": [2.329, 2.408, 2.412], "birefringence": 0.083, "reflectance_below_the_gap": 0.167, "electronic_polarisability_Å3_per_formula_unit": 13.3, "static_permittivity_tensor": [[8.16, 0, 0.16], [0, 8.27, 0], [0.16, 0, 7.88]], "electronic_permittivity_tensor": [[5.79, 0, 0.1], [0, 5.8, 0], [0.1, 0, 5.45]], "born_charges_e": [{"site": "Ag", "mean": 1.08, "tensor": [[1.17, 0.05, -0.01], [-0.07, 1.16, -0.05], [-0.01, -0.03, 0.92]]}, {"site": "Al", "mean": 2.62, "tensor": [[2.61, -0.07, 0.04], [0.07, 2.61, 0.01], [0.02, -0.06, 2.65]]}, {"site": "Se", "mean": -1.74, "tensor": [[-1.79, 0.19, -0.5], [0.13, -1.78, 0.44], [-0.43, 0.35, -1.65]]}, {"site": "S", "mean": -1.96, "tensor": [[-1.98, -0.14, 0.47], [-0.21, -1.99, 0.54], [0.42, 0.5, -1.92]]}], "infrared_active_frequencies_cm-1": [32, 35, 55, 67, 101, 103, 152, 152, 159, 167, 220, 224, 226, 243, 281, 342, 362, 397, 413, 415, 433], "permittivity_that_each_adds": [0.03, 0.03, 0.03, 0.04, 0.16, 0.19, 0.06, 0.13, 0.02, 0.09, 0.19, 0.04, 0.0, 0.01, 0.06, 0.39, 0.06, 0.17, 0.25, 0.11, 0.36], "other_optical_frequencies_cm-1": [], "highest_polar_longitudinal_frequency_cm-1": 477}, "ground_state": {"method": "r²SCAN", "program": "dft", "energy_above_hull_meV_per_atom": 4, "magnetic_order": "none"}, "notes_on_the_results": {"notes": ["The k-mesh may be coarse for the vibrations. It wasn't refined further, since a small error in their forces would change the static permittivity by under 4%.", "Of the 2.42 that the ions add to the mean permittivity, 0.39 comes from the vibration at 342 cm⁻¹ (kinetic energy 73% Al and 27% Se), 0.36 from that at 433 cm⁻¹ (53% S and 47% Al) and 0.25 from that at 413 cm⁻¹ (56% S and 42% Al). The lowest vibration that adds 0.1 or more is at 101 cm⁻¹ (50% Ag, 29% Se and 14% Al), and adds 0.16. The polar vibrations' mean frequency, weighted by what each adds and taken over inverse squares, is 183 cm⁻¹. That leaves out those under 67 cm⁻¹, which together add only 0.09.", "The lowest optical vibration's kinetic energy is 75% Ag and 17% Se, and the highest one's 53% S and 47% Al."], "on_the_method": {"known_error": "In our tests against measurements, in r²SCAN, electronic permittivities over 5, in transition metals' compounds, were typically 16% too high (12 crystals), and static ones under 20 in those compounds were 13% off (10, mostly measured at room temperature)."}}, "run_times": {"this_property": ["r²SCAN DFPT Γ-point phonons, permittivity and Born charges with their ground state (8 atoms, 80 k-points, 80-point k-mesh for the density and further k-points of its own for the field's response): 42 s on 16 vCPUs (AMD EPYC)."]}}